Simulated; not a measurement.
{"formula": "C10H18CaCl2N2O4", "space_group": "P2_1/c", "property": "Bader charges", "method": {"name": "r²SCAN+rVV10, with Bader's analysis of the density", "program": "our DFT code", "known_error": "In our tests on over 100 crystals, our DFT code's and VASP's mean charges of an element differed by 0.01 e in the median, and by about 0.3 e at most, in perchlorates, where our DFT code's match a calculation with all the electrons."}, "notes": ["Sites are numbered by element in the order of the structure's list, and are given only where an element's atoms differ by 0.05 e or more.", "A Bader charge is not an oxidation state: in a salt it's usually smaller, and in an alloy it also counts how the atoms share the space.", "Our own script averages the atoms' charges, and gives any maximum of the density on a bond between two like atoms of a non-metal or metalloid to those atoms.", "The remaining notes are on the crystal's structure and ground state.", "The gap in r²SCAN+rVV10 is typically 20 to 30% too narrow, by our tests."], "values": {"mean_charges_e": {"Ca": 1.66, "C": 0.46, "O": -1.31, "N": -1.07, "H": 0.15, "Cl": -0.79}, "charges_of_unlike_sites_e": {"C1": 1.78, "C2": 0.24, "C3": 0.0, "C4": 0.26, "C5": 0.0, "H1": 0.11, "H2": 0.48, "H3": 0.49, "H4": 0.06, "H5": 0.03, "H6": 0.01, "H7": 0.08, "H8": 0.04, "H9": 0.06}, "mean_basin_volumes_Å3": {"Ca": 12.2, "C": 7.4, "O": 17.1, "N": 10.3, "H": 5.5, "Cl": 34.9}}, "structure": {"cell": {"a": 10.581, "b": 9.197, "c": 7.417, "beta": 107.44}, "sites": [["Ca", "2a", 0, 0, 0], ["C", "4e", 0.0906, 0.1393, 0.633], ["C", "4e", 0.2011, 0.1018, 0.5473], ["C", "4e", 0.3306, 0.1812, 0.6454], ["C", "4e", 0.3755, 0.5686, 0.2077], ["C", "4e", 0.3998, 0.078, 0.8053], ["O", "4e", 0.0477, 0.2335, 0.1085], ["O", "4e", 0.052, 0.0404, 0.7212], ["N", "4e", 0.2355, 0.5571, 0.0784], ["H", "4e", 0.1648, 0.1224, 0.396], ["H", "4e", 0.1698, 0.6032, 0.1396], ["H", "4e", 0.2261, 0.606, 0.9493], ["H", "4e", 0.3119, 0.2097, 0.1895], ["H", "4e", 0.3533, 0.0802, 0.9185], ["H", "4e", 0.3896, 0.1914, 0.5477], ["H", "4e", 0.3818, 0.6623, 0.2991], ["H", "4e", 0.4394, 0.585, 0.1181], ["H", "4e", 0.5054, 0.1001, 0.8635], ["Cl", "4e", 0.2551, 0.5877, 0.6718]], "relaxed_in": "r²SCAN+rVV10", "starting_structure": "a measured one from the Crystallography Open Database"}, "ground_state": {"method": "r²SCAN+rVV10", "program": "our DFT code", "energy_above_hull_meV_per_atom": 113, "magnetic_order": "none"}, "run_times": {"this_property": ["Our DFT code, r²SCAN+rVV10 single point with Bader charges (74 atoms, 60 k-points): 44 s on 16 vCPUs (AMD EPYC)."]}}